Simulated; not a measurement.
{"formula": "Li4Br3F", "space_group": "Pmn2_1", "property": "relaxed structure and formation energy", "method": {"name": "r²SCAN", "program": "dft", "known_error": "On oxides and halides in our tests, it missed measured formation enthalpies by 0.07 eV per atom and volumes by 1% on average. Its competing phases and elements may have used any of our builds. Put on one zero, their energies agreed within 0.13 meV per atom in nine of ten, but about one magnetic run in fifty ended in another state."}, "notes": ["A learned potential took the relaxation's first steps, and DFT finished it. No distortion of lower symmetry was looked for, except any that an order of spins or orbitals brings, so the crystal may be unstable against one.", "The hull is built from a list of measured and predicted phases of these elements, in the same method. Most of those were relaxed by a learned potential and then loosely by DFT, which in a few left the potential's cell as it was.", "A label such as Li1 counts that element's sites, in the structure's order.", "The formation energy is relative to bcc Li, solid Br₂ and F₂ molecules.", "Our list of phases has no other structure of this formula, so none was compared.", "The gap of a halide in r²SCAN is typically 25 to 35% too narrow, by our tests."], "structure": {"cell": {"a": 7.778, "b": 6.76, "c": 6.184}, "sites": [["Li", "2a", 0, 0.0965, 0], ["Li", "2a", 0, 0.8188, 0.4008], ["Li", "4b", 0.2055, 0.6929, 0.9984], ["Br", "2a", 0, 0.148, 0.5892], ["Br", "4b", 0.2474, 0.3284, 0.0903], ["F", "2a", 0, 0.8257, 0.0946]], "relaxed_in": "r²SCAN", "before_relaxation": {"source": "a calculated one from the Alexandria database", "space_group": "Pmn2_1", "cell": {"a": 7.75, "b": 6.901, "c": 6.289}, "sites": [["Li", "2a", 0, 0.0961, 0], ["Li", "2a", 0, 0.8208, 0.4052], ["Li", "4b", 0.2093, 0.6913, 0.9998], ["Br", "2a", 0, 0.144, 0.5937], ["Br", "4b", 0.2467, 0.3312, 0.0945], ["F", "2a", 0, 0.8259, 0.0973]]}}, "values": {"formation_energy_eV_per_atom": -2.052, "energy_above_hull_meV_per_atom": 48, "cohesive_energy_eV_per_atom": 3.45, "band_gap_eV": 5.39, "gap_is_direct": false, "least_direct_gap_eV": 5.45, "density_g_per_cm3": 2.93, "volume_Å3_per_atom": 20.32, "magnetic_order": "none", "dimensions_of_bonding": 3, "is_polar": true, "nearest_neighbours_Å": {"Li–F": 1.89, "Li–Br": 2.49}, "neighbours": {"Li1": "1 F at 1.92 Å and 3 Br (2 at 2.54 and 1 at 2.56 Å) [LiFBr₃, with angles of 98, 116 and 121°]", "Li2": "1 F at 1.89 Å and 3 Br (2 at 2.49 and 1 at 2.51 Å) [LiFBr₃ tetrahedron, angles 98 to 119°]", "Li3": "1 F at 1.93 Å and 3 Br (2 at 2.55 and 1 at 2.59 Å) [LiFBr₃ tetrahedron, angles 96 to 119°]", "Br1": "4 Li (1 at 2.51, 1 at 2.56 and 2 at 2.59 Å)", "Br2": "4 Li (1 at 2.49, 1 at 2.54 and 2 at 2.55 Å)", "F": "4 Li (1 at 1.89, 1 at 1.92 and 2 at 1.93 Å)"}, "shortest_distances_of_other_pairs_Å": {"Li–Li": 3.08}, "lowest_mixture_of_other_formulas": [{"formula": "LiBr", "space_group": "P6_3mc", "share_of_atoms": 0.75, "formation_energy_eV_per_atom": -1.743, "structure_is_from": "the Materials Project"}, {"formula": "LiF", "space_group": "Fm-3m", "share_of_atoms": 0.25, "formation_energy_eV_per_atom": -3.171, "structure_is_from": "the Materials Project"}], "energy_above_that_mixture_meV_per_atom": 48}, "notes_on_the_results": {"notes": ["Through its 3 Br and 1 F, each Li shares corners with 12 Li (Li–F/Br–Li 104 to 124°).", "The LiBr in the mixture lies 7 meV per atom below its usual form, which is in space group Fm-3m (COD 9008664).", "The relaxed crystal is itself among the listed phases, one from Alexandria.", "No moments survive from a start with parallel spins.", "The band gap is indirect, from a point near k = (0, 0.42, 0) to Γ. The least direct gap lies at Γ. Here k is in the reciprocal axes of the conventional cell."]}, "run_times": {"relaxation_and_ground_state": ["The learned potential PET-MAD, first guess at the structure, which DFT may not use (16 atoms): 11 s on 4 vCPUs (Intel Xeon).", "r²SCAN single point, 2 runs (16 atoms): 19 s (120 k-points) and 34 s (36 k-points, spin-polarised) on 4 vCPUs (Intel Xeon).", "r²SCAN relaxation (16 atoms, 36 k-points, 4 steps): 15 s on 4 vCPUs (Intel Xeon).", "r²SCAN single point with band energies (16 atoms, 36 k-points, bands at 56 k-points): 14 s on 16 vCPUs (Intel Xeon).", "r²SCAN single point with band energies (16 atoms, 36 k-points, bands at 8 k-points): 13 s on 4 vCPUs (Intel Xeon).", "Together these used 9.9 vCPU-minutes."]}}